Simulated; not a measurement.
{"formula": "SrCa2YRh", "space_group": "P4/mmm", "property": "orbital make-up of the electronic states", "method": {"name": "r²SCAN, with Löwdin's projections of the states", "program": "our DFT code", "known_error": "In our tests on 61 crystals, our DFT code and VASP agreed within 0.05 eV on a centre and 1 point on a share nine times in ten, but another choice of orbitals often changes a share by 10 to 60% of itself, and typically moves a centre by 0.1 eV, or by 0.3 for an early metal's d and 0.7 for a metal's p."}, "notes": ["Our DFT code projects the states on free atoms' orbitals, made orthogonal by Löwdin's method, and our own script averages over energy, so counts and shares are approximate.", "A shell's centre is the mean energy of the middle 80% of its filled states, over all its element's atoms, and its marks are the means around their 10% and 90% points. Its count includes its share of the bonds, so a formally empty shell has one too.", "Energies are from the Fermi level, and states are counted down to −12 eV, or −17 for Y 4d. A shell may have gaps between its marks, so its centre is a mean and needn't be a level. Weight in a distant band can pull a mark far out, and the centre too.", "Densities of states are of both spins, and are converged to about 5%, except beside narrow peaks and in dips. Those at the Fermi level are averaged over about 0.1 eV, so beside a steep edge they take in its tail.", "The rest of the states lies in shells that aren't named, such as most elements' outer s, or in no orbital, as between the atoms. Most metals' empty p shells aren't projected on, so their neighbours' counts and shares take in part of that weight.", "The empty d shells of Sr and Ca are projected on for the shares, and not for the counts.", "The d shells of Sr, Ca and Y are wide enough to take in part of the neighbours' states, so their weight in the filled states and at the Fermi level can be too high."], "structure": {"cell": {"a": 5.747, "c": 5.348}, "sites": [["Sr", "1a", 0, 0, 0], ["Ca", "2e", 0, 0.5, 0.5], ["Y", "1c", 0.5, 0.5, 0], ["Rh", "1d", 0.5, 0.5, 0.5]], "relaxed_in": "r²SCAN", "starting_structure": "a calculated one from the Alexandria database"}, "values": {"filled_shells": {"Y 4d": {"electrons_per_atom": 2.1, "centre_eV": -1.46, "lower_mark_eV": -2.8, "upper_mark_eV": -0.2}, "Rh 4d": {"electrons_per_atom": 8.8, "centre_eV": -2.27, "lower_mark_eV": -2.7, "upper_mark_eV": -1.7}}, "states_at_the_fermi_level_per_eV_per_atom": 0.53, "mean_states_per_eV_per_atom_in_ranges_from_the_fermi_level": {"−1.5 to 0 eV": 0.66, "−0.3 to 0 eV": 0.65, "0 to 0.3 eV": 0.57, "0 to 1.5 eV": 1.0}, "shares_at_the_fermi_level_percent": {"Y 4d": 28, "Ca 3d": 21, "Sr 4d": 20, "Rh 4d": 5, "the rest": 26}, "states_at_the_fermi_level_per_eV_per_atom_of_its_element": {"Sr 4d": 0.53, "Ca 3d": 0.28, "Y 4d": 0.74, "Rh 4d": 0.13}}, "ground_state": {"method": "r²SCAN", "program": "our DFT code", "energy_above_hull_meV_per_atom": null, "magnetic_order": "ferrimagnetic"}, "notes_on_the_results": {"notes": ["Within 1.5 eV of the Fermi level the density of states, per eV and atom and averaged over about 0.1 eV, is highest (1.53) at +1.05 eV. Within 1.5 eV of the Fermi level it is lowest (0.51) at −1.10 eV.", "The remaining notes are on the crystal's structure and ground state.", "The spin density's absolute value adds up to 1.23 μB per formula unit, and the moments within atomic spheres, without their signs, to 0.26. Before it's relaxed, this state lies 1.7 meV per atom below the one without spin, and 1.8 on a finer k-mesh. DFT often gives a metal weak moments that the real one lacks, so this one's may not be real.", "The energy above the hull has no value, since the competing phases weren't searched for spins that no one atom holds, which could lower them too. The crystal's state without spin lies at least 95 meV per atom above the hull, by our list of measured and predicted phases in the same method, and perhaps much more."]}, "run_times": {"this_property": ["Our DFT code, r²SCAN single point with density of states, 4 runs (5 atoms, 12×12×12 k-mesh for the density of states, spin-polarised): from 91 s (252 k-points) to 4.6 min (10×10×10 k-mesh) on 4 vCPUs (Intel Xeon), summing to 13 min.", "Our DFT code, r²SCAN single point with density of states, 4 runs (5 atoms, 12×12×12 k-mesh for the density of states, spin-polarised): from 58 s (252 k-points) to 15 min (10×10×10 k-mesh) on 16 vCPUs (Intel Xeon), summing to 20 min.", "Together these used 6.3 vCPU-hours.", "Of these, the runs added for the analysis of the shells (methods run: r²SCAN) used 87 vCPU-minutes.", "Of these, the runs added for the analysis of the Fermi level (methods run: r²SCAN) used 4.8 vCPU-hours.", "A calculation may also rest on runs that weren't added for it."]}}